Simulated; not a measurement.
{"series": "Y on C's site in different crystals", "what_changes": "the host, in order of its band gap", "about": "These values are gathered from the members' own records, and the series may have further members that aren't given here. A pair of members is compared in the methods that have both. The methods disagree on it if two put it in opposite orders, each by more than any stated margin, and it's otherwise too close to tell if one is within that margin. Signs are counted likewise. A percentage is null where the mean size is within the margin. Agreement between methods doesn't show that they're right.", "quantities": [{"quantity": "the donor level, at which it stops being positive, in eV below the conduction-band bottom", "methods_and_checks": ["Each member is one guest atom in a supercell at one k-point, corrected for the cell's size, and usually by a larger cell in r²SCAN, which in narrow gaps has four. With VASP its structures were searched for in PBEsol and relaxed in r²SCAN, with rVV10 where that is named. The hybrids HSE06 and DD-RSH-CAM, in our DFT code, start mainly from those and from each other's, and r²SCAN's levels are set against HSE06's band edges, so the three aren't independent. Spin–orbit coupling is left out. Where an element has several sites, members may be on different ones. A value that isn't settled is left out, and the members' own records have further doubts. On 104 measured levels r²SCAN was 14% of the gap off on average, which passed our mark. It missed on 3d metals on a site and in Ge. On 105 measured levels HSE06 was 13% of the gap off on average, which passed our mark. It missed on 3d metals on a site, on interstitials and in Ge. On 98 measured levels DD-RSH-CAM was 16% of the gap off on average, which passed our mark. It missed on 3d metals on a site, on interstitials, in Ge, on single acceptors, on interstitial hydrogen and on 3d metals. The tests of the method as it's run here weren't blind: the calculation, and our rules for which values count, were refined after results on those cases had been seen, though nothing was fitted to them. In earlier blind tests against measurement, all three passed our mark on hydrogen and missed it on single donors, and r²SCAN passed it on 3d metals and missed it on single acceptors. A level in the gap is never negative, so the tally of signs says nothing here."], "members": [{"member": "SiC (F-43m)", "r²SCAN": 0.46, "HSE06": 0.45, "DD-RSH-CAM": 0.52}, {"member": "SiC (P6_3mc)", "note": "It is (+1/−1) in each method.", "r²SCAN": 0.53, "HSE06": 0.6, "DD-RSH-CAM": 0.68}, {"member": "C (Fd-3m)", "note": "It was also given starting structures that our other runs suggested, which other members may have lacked.", "r²SCAN": 4.13, "HSE06": 4.29, "DD-RSH-CAM": 4.35}, {"member": "Si2CN4 (Aea2)", "note": "In DD-RSH-CAM a state came from a start with a further trapped hole, which r²SCAN wasn't given.", "r²SCAN": 3.96, "HSE06": 3.84, "DD-RSH-CAM": 4.47}], "agreement": {"margin": 0.05, "all methods": {"on_each_member's_sign": {"agree": 4, "disagree": 0}, "on_each_pair's_order": {"agree": 5, "disagree": 1}}, "HSE06 against r²SCAN": {"on_each_member's_sign": {"agree": 4, "disagree": 0}, "on_each_pair's_order": {"agree": 6, "disagree": 0}, "mean_difference": 0.025, "mean_absolute_difference_as_percent_of_the_mean_size": 4.0, "mean_absolute_difference_in_changes_between_members_as_percent_of_their_mean_size": 6.4}, "DD-RSH-CAM against r²SCAN": {"on_each_member's_sign": {"agree": 4, "disagree": 0}, "on_each_pair's_order": {"agree": 5, "disagree": 1}, "mean_difference": 0.235, "mean_absolute_difference_as_percent_of_the_mean_size": 10.4, "mean_absolute_difference_in_changes_between_members_as_percent_of_their_mean_size": 9.8}}}, {"quantity": "the acceptor level, at which it turns negative, in eV above the valence-band top", "methods_and_checks": ["Each member is one guest atom in a supercell at one k-point, corrected for the cell's size, and usually by a larger cell in r²SCAN, which in narrow gaps has four. With VASP its structures were searched for in PBEsol and relaxed in r²SCAN, with rVV10 where that is named. The hybrids HSE06 and DD-RSH-CAM, in our DFT code, start mainly from those and from each other's, and r²SCAN's levels are set against HSE06's band edges, so the three aren't independent. Spin–orbit coupling is left out. Where an element has several sites, members may be on different ones. A value that isn't settled is left out, and the members' own records have further doubts. On 104 measured levels r²SCAN was 14% of the gap off on average, which passed our mark. It missed on 3d metals on a site and in Ge. On 105 measured levels HSE06 was 13% of the gap off on average, which passed our mark. It missed on 3d metals on a site, on interstitials and in Ge. On 98 measured levels DD-RSH-CAM was 16% of the gap off on average, which passed our mark. It missed on 3d metals on a site, on interstitials, in Ge, on single acceptors, on interstitial hydrogen and on 3d metals. The tests of the method as it's run here weren't blind: the calculation, and our rules for which values count, were refined after results on those cases had been seen, though nothing was fitted to them. In earlier blind tests against measurement, all three passed our mark on hydrogen and missed it on single donors, and r²SCAN passed it on 3d metals and missed it on single acceptors. A level in the gap is never negative, so the tally of signs says nothing here."], "members": [{"member": "SiC (F-43m)", "note": "None was found in each method."}, {"member": "SiC (P6_3mc)", "note": "It is (+1/−1) in each method.", "r²SCAN": 2.61, "HSE06": 2.54, "DD-RSH-CAM": 2.66}, {"member": "C (Fd-3m)", "note": "It was also given starting structures that our other runs suggested, which other members may have lacked.", "r²SCAN": 2.48, "HSE06": 2.36, "DD-RSH-CAM": 2.55}, {"member": "Si2CN4 (Aea2)", "note": "In DD-RSH-CAM a state came from a start with a further trapped hole, which r²SCAN wasn't given.", "r²SCAN": 2.74, "HSE06": 2.53, "DD-RSH-CAM": 3.72}], "agreement": {"margin": 0.05, "all methods": {"on_each_member's_sign": {"agree": 3, "disagree": 0}, "on_each_pair's_order": {"agree": 2, "disagree": 0, "too_close_to_tell": 1}}, "HSE06 against r²SCAN": {"on_each_member's_sign": {"agree": 3, "disagree": 0}, "on_each_pair's_order": {"agree": 2, "disagree": 0, "too_close_to_tell": 1}, "mean_difference": -0.133, "mean_absolute_difference_as_percent_of_the_mean_size": 5.1, "mean_absolute_difference_in_changes_between_members_as_percent_of_their_mean_size": 53.8}, "DD-RSH-CAM against r²SCAN": {"on_each_member's_sign": {"agree": 3, "disagree": 0}, "on_each_pair's_order": {"agree": 3, "disagree": 0}, "mean_difference": 0.367, "mean_absolute_difference_as_percent_of_the_mean_size": 14.0, "mean_absolute_difference_in_changes_between_members_as_percent_of_their_mean_size": 357.7}}}, {"quantity": "formation energy from the elements at 0 K, with the Fermi level in mid-gap, in eV", "methods_and_checks": ["The guest comes from its element at 0 K, and any atom that it replaces returns to its own, so no compound limits their chemical potentials. The Fermi level is in the middle of HSE06's gap, and each method has its own lowest charge there. The elements have r²SCAN's structures and magnetic orders in each method, but for weak moments and moves worth under 0.05 eV, and any change that r²SCAN found in a larger supercell is added in each. Unless it's noted otherwise, the r²SCAN and rev-vdW-DF2 values are VASP's, shifted by our DFT code's difference from it on single points in r²SCAN. The HSE06 value comes from the same code and supercells as its levels, with no dispersion forces. The rev-vdW-DF2 value comes from single points in VASP on r²SCAN's structures and spins, at each charge within 0.5 eV of the lowest in r²SCAN. HSE06's and rev-vdW-DF2's formation energies haven't been checked against measurements."], "members": [{"member": "SiC (F-43m)", "note": "HSE06's value rests on elemental Y, and a hybrid is poorly suited to a metal with partly filled d bands.", "r²SCAN": 8.94, "HSE06": 9.05, "rev-vdW-DF2": 8.62}, {"member": "SiC (P6_3mc)", "note": "HSE06's value rests on elemental Y, and a hybrid is poorly suited to a metal with partly filled d bands.", "r²SCAN": 9.29, "HSE06": 9.32, "rev-vdW-DF2": 9.1}, {"member": "C (Fd-3m)", "note": "HSE06's value rests on elemental Y, and a hybrid is poorly suited to a metal with partly filled d bands. It was also given starting structures that our other runs suggested, which other members may have lacked.", "r²SCAN": 16.39, "HSE06": 16.34, "rev-vdW-DF2": 15.91}], "agreement": {"margin": 0.1, "all methods": {"on_each_member's_sign": {"agree": 3, "disagree": 0}, "on_each_pair's_order": {"agree": 3, "disagree": 0}}, "HSE06 against r²SCAN": {"on_each_member's_sign": {"agree": 3, "disagree": 0}, "on_each_pair's_order": {"agree": 3, "disagree": 0}, "mean_difference": 0.03, "mean_absolute_difference_as_percent_of_the_mean_size": 0.5, "mean_absolute_difference_in_changes_between_members_as_percent_of_their_mean_size": 2.1}, "rev-vdW-DF2 against r²SCAN": {"on_each_member's_sign": {"agree": 3, "disagree": 0}, "on_each_pair's_order": {"agree": 3, "disagree": 0}, "mean_difference": -0.33, "mean_absolute_difference_as_percent_of_the_mean_size": 2.9, "mean_absolute_difference_in_changes_between_members_as_percent_of_their_mean_size": 3.9}}}]}